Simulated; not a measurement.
{"formula": "AgMgF4", "space_group": "P2_1/c", "property": "band gap and magnetic moments under pressure", "method": {"name": "r²SCAN, from cells of slightly less and more volume with the shape and atoms relaxed, at 0 K", "program": "dft", "known_error": "In our tests of r²SCAN on nine mostly stiff crystals without moments, the gap's dE/d ln V was on average 1.0 eV from the measured one and its dE/dP 7 meV per GPa, though a soft crystal's error per GPa can be many times that, and those tests say nothing of a magnet's slopes."}, "notes": ["The remaining notes are on the crystal's structure and ground state.", "r²SCAN can choose the wrong magnetic order, or give one to a crystal that really has none."], "caution": "Some of these results are doubtful; see the notes after them.", "structure": {"cell": {"a": 5.632, "b": 4.866, "c": 5.714, "beta": 106.59}, "sites": [["Ag", "2a", 0, 0, 0], ["Mg", "2d", 0.5, 0, 0.5], ["F", "4e", 0.1706, 0.1674, 0.4043], ["F", "4e", 0.3703, 0.7047, 0.6823]], "relaxed_in": "r²SCAN", "starting_structure": "a calculated one from the Alexandria database"}, "values": {"gap_slope_with_pressure_meV_per_GPa": 1.4, "gap_slope_with_log_volume_eV": -0.11, "least_direct_gap_slope_with_log_volume_eV": 0.02, "log_moment_slope_with_log_volume": 0.23, "hydrostatic_bulk_modulus_GPa": 81.9}, "ground_state": {"method": "r²SCAN", "program": "dft", "energy_above_hull_meV_per_atom": 41, "band_gap_eV": 1.07, "magnetic_order": "antiferromagnetic"}, "notes_on_the_results": {"notes": ["With 2% less and more volume (steps of 0.02 in ln V), and the shape and atoms relaxed, in the same magnetic order, the pressure changes by +1.70 and −1.58 GPa, which is a bulk modulus of 81.9 GPa. Each 1% of volume changes a by 0.42%, b by 0.13% and c by 0.59%, and the angles too.", "The r²SCAN gap changes by +2 meV when squeezed and by −2 meV when stretched, so dE/d ln V is −0.11 eV and dE/dP is 1.4 meV per GPa.", "The least direct gap changes by +1 meV when squeezed and by +1 meV when stretched, so its dE/d ln V is 0.02 eV and its dE/dP is −0.2 meV per GPa. The two sides differ, so that slope is rough.", "The integral of the spin density's size, which is 0.17 μB per atom, changes by −0.42% when squeezed and by +0.52% when stretched, so d ln m/d ln V is 0.23.", "A slope of under 1 eV in the volume is within the method's error, so even its sign is unsure.", "The remaining notes are on the crystal's structure and ground state.", "Without a U, the gap in r²SCAN of a compound with moments on an open d shell can be several times too narrow."]}, "run_times": {"this_property": ["r²SCAN relaxation in a fixed cell, 7 runs (24 atoms, 120 k-points, spin-polarised): from 34 s (2 steps) to 54 s (5 steps) on 16 vCPUs (AMD EPYC), summing to 5.5 min.", "r²SCAN single point with band energies, 3 runs (24 atoms, 120 k-points, spin-polarised): from 37 s to 53 s (both of those: bands at 51 k-points) on 16 vCPUs (AMD EPYC), summing to 2.2 min.", "Together these used 2.1 vCPU-hours."]}}